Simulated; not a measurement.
{"formula": "Bi1.917Ru0.083Te3", "space_group": "R-3m", "property": "random alloy", "of": {"alloy": "(Bi1-xRux)2Te3", "x": 0.042}, "method": {"name": "r²SCAN+rVV10 on a special quasirandom cell of 60 atoms, at 0 K and without the entropy of mixing; the gap is HSE06's without spin–orbit coupling, from that cell's highest filled level to its lowest empty one", "program": "The DFT code, and icet 4.0 for the arrangement", "known_error": "In our one test on a magnet of a 4d or 5d metal HSE06's gap was about 2 eV wider than the measured one, and in 44 magnetic insulators of 3d metals it missed by 0.7 eV on average."}, "notes": ["The gap is that of one small arrangement, whose outermost levels may lie on a few atoms, so it can differ in a larger cell.", "In our tests two codes' mixing energies differed by up to 1.3 meV per atom, which here would be 0.08 eV in the interaction parameter.", "Without a U, r²SCAN's gap in a compound with moments on an open d shell can be several times too narrow, or missing.", "HSE06 can hold up the moments of an open d shell, and open a false gap in a compound that is really a metal, or make a real gap far too wide.", "Spin–orbit coupling is left out, though it is strong on Ru, and can change or remove the moments, and with them the order and any gap.", "The cell holds a single Ru atom, so it shows an isolated impurity and no clusters.", "The distances are means over each shared site's 6 nearest atoms."], "caution": "Some of these results are doubtful; see the notes after them.", "values": {"band_gap_eV": 0.63, "mixing_energy_meV_per_atom": 10.5, "interaction_parameter_eV_per_shared_site": 0.656, "formation_energy_eV_per_atom": -0.248, "net_spin_moment_μB_per_atom": 0.02, "mean_sizes_of_spin_moments_in_atomic_spheres_μB": {"Ru": 0.64}, "density_g_per_cm3": 7.61, "volume_Å3_per_atom": 34.56, "volume_above_vegards_law_percent": 0.3, "mean_nearest_neighbour_distances_Å": {"Bi–Te": 3.16, "Ru–Te": 2.74}}, "structure": {"cell": {"a": 4.375, "c": 31.275}, "sites": [[{"Bi": 0.958, "Ru": 0.042}, "6c", 0, 0, 0.3981], ["Te", "3a", 0, 0, 0], ["Te", "6c", 0, 0, 0.2145]], "relaxed_in": "r²SCAN+rVV10", "starting_structure": "one between the relaxed Bi2Te3 and Ru2Te3, both begun in the structure of Bi2Te3, which is a measured one from the Crystallography Open Database"}, "ground_state": {"method": "r²SCAN+rVV10", "program": "dft", "energy_above_hull_meV_per_atom": 26}, "notes_on_the_results": {"notes": ["By a learned potential, Ru2Te3 would distort in this structure and gain 107 meV per atom. Its energy and volume leave that out, while the alloy's cell was free to distort, so the mixing energy may be too low, and the departure from Vegard's law may be the distortion's.", "Among measured and predicted phases the hull is of another form of Bi2Te3 (R-3m), RuTe2 (Pnnm) and Bi4Te3 (R-3m), and lies 16 meV per atom below the end members in this structure, from which the mixing energy is taken.", "The mixing energy takes the end members on their usual meshes, and would be 11.2 meV per atom with them on the cell's own k-points. In our tests on small cells of metals, the k-points left errors of up to 4 meV per atom in the mixing energy.", "Neither end member was found to have moments, and the cell was started with parallel spins on Ru. Another cell, which was started without spin, gave a mixing energy of 11.2 meV per atom, at x = 0.0417. No other start was tried, so a lower state may exist.", "One atom has most of the cell's spin, so the net moment is an isolated impurity's, and tells of no order.", "The structure is the supercell's average, in Bi2Te3's symmetry, and the atoms lie up to 0.48 Å from its sites. A learned potential took the relaxation's first steps, and DFT finished it.", "The formation energy is relative to rhombohedral Bi, hcp Ru and trigonal Te."]}, "run_times": {"this_property": ["r²SCAN+rVV10 single point, 3 runs (5 atoms): from 4 s (100 k-points) to 9 s (64 k-points, spin-polarised) on 4 vCPUs, summing to 18 s.", "r²SCAN+rVV10 relaxation, 4 runs (5 atoms): from 3 s (64 k-points, 2 steps) to 19 s (338 k-points, 6 steps) on 4 vCPUs, summing to 34 s.", "r²SCAN+rVV10 single point with band energies, 2 runs (5 atoms, 144 k-points): 6 s (bands at 23 k-points) and 8 s (bands at 94 k-points) on 4 vCPUs (AMD EPYC).", "r²SCAN+rVV10+SOC single point with band energies (5 atoms, 100 k-points, bands at 6 k-points): 7 s on 4 vCPUs (AMD EPYC).", "r²SCAN+rVV10+SOC single point with band energies (5 atoms, 100 k-points, with a search for the band edges over many further k-points): 13 s on 16 vCPUs (AMD EPYC).", "The learned potential PET-MAD, first guess at the structure, which DFT may not use (5 atoms): 14 s on 4 vCPUs (AMD EPYC).", "r²SCAN+rVV10 single point, 8 runs (5 atoms): from 6 s (432 k-points, light settings) to 13 s (432 k-points, spin-polarised, light settings) on 4 vCPUs (AMD EPYC), summing to 80 s.", "r²SCAN+rVV10 single point, 8 runs: from 6 s (10 atoms, 196 k-points, spin-polarised, light settings) to 6.0 min (60 atoms, 48 k-points, spin-polarised) on 16 vCPUs (AMD EPYC), summing to 11 min.", "r²SCAN+rVV10 relaxation, 4 runs: from 10 s (5 atoms, 432 k-points, 8 steps) to 18 min (60 atoms, 3×3×3 k-mesh, spin-polarised, 4 steps) on 16 vCPUs (AMD EPYC), summing to 22 min.", "r²SCAN+rVV10 relaxation, 3 runs (5 atoms): from 10 s (147 k-points, 6 steps) to 23 s (100 k-points, spin-polarised, 10 steps) on 4 vCPUs (AMD EPYC), summing to 51 s.", "r²SCAN+rVV10 single point with band energies, 4 runs: from 7 s (5 atoms, 432 k-points, bands at 267 k-points) to 19 min (60 atoms, 48 k-points, bands at 45 k-points, spin-polarised) on 16 vCPUs (AMD EPYC), summing to 50 min.", "The learned potential PET-OMat, relaxations of the shaken end members, with the choice of their supercell (60 atoms): 2.2 min on 4 vCPUs (AMD EPYC).", "icet and the learned potential PET-OMat, search for a special quasirandom structure, and its relaxation to start DFT from (60 atoms): 59 s on 4 vCPUs (AMD EPYC).", "r²SCAN+rVV10 relaxation, unconverged, 2 runs (60 atoms, 3×3×3 k-mesh, 6 steps): 8.3 min and 25 min (spin-polarised) on 16 vCPUs (AMD EPYC).", "HSE06 single point with band energies (60 atoms, 4 k-points, bands at 3 k-points, spin-polarised): 16 min on 32 vCPUs (Intel Xeon).", "PBEsol+U single point (60 atoms, 2 k-points, spin-polarised): 24 s on 16 vCPUs (AMD EPYC).", "HSE06 single point (60 atoms, 4 k-points, spin-polarised): 8.8 min on 32 vCPUs (AMD EPYC).", "Together these used 45 vCPU-hours.", "Of these, the runs added for a random alloy's supercell (methods run: r²SCAN+rVV10, a learned potential, HSE06, PBEsol+U) used 45 vCPU-hours.", "A calculation may also rest on runs that weren't added for it.", "Its runs, timed or not, include those on its pure end members."]}}